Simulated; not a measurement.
{"what": "One Ar atom of 50 eV hits bare W(110), at 75° from the normal, as an ion from a plasma would", "aimed_at": "point 1 of an evenly scattered sequence, travelling at 198° from the x axis", "series": "Other records change one of the energy, the projectile, the angle, the aim and the surface.", "method": "Born–Oppenheimer dynamics on r²SCAN forces from plane-wave PAW DFT in VASP, at a cutoff of 400 eV, with the PAW files W_sv_GW and Ar_GW, the Γ point, Gaussian smearing of 0.2 eV and no dipole correction. Our script moved the atoms by velocity Verlet, with a varying time step. The slab was relaxed in r²SCAN, to forces of 0.03 eV/Å, and starts at rest, with no thermal or zero-point motion. The Ar arrives as a neutral atom with 50 eV far from the surface, and stands for an ion that has been neutralised on its way in. The atoms at the slab's back are on weak springs, with friction and a mass of at least 16 daltons, so that they take up the shock as a deep solid would. Atoms over 5.4 Å to the side of the first contact have a weaker friction, which takes up what would have spread sideways, unless the projectile has touched them or they're off their sites. Spin-polarised states are tried as atoms come loose, but only for H and for those with two or more unpaired electrons when free, and not always for fast ones, which can be taken out from 1 Å beyond a bond's length. If a trial's state is lower, and the atom or group that gains the moment is loose, that gets the difference back as motion, having been pulled back by too high a state. Otherwise the difference is lost. Whatever comes clear of the slab is taken out of the cell, and its energy is corrected for the rest of its way by calculating it and the slab apart. The run ends 60 fs after the last atom had 1 eV or was on its way out, or at a limit of time or steps. It goes on for up to 510 fs after the hardest collision while a halogen, or a projectile heavier than He, is driven in and most of the energy is potential, since it may then rebound. If a bond has changed, an atom other than H is over 2 Å from its place, or the slab has gained or lost an atom, it's then relaxed with its back held, which is a sudden quench.", "surface": "The slab was cut from the bulk crystal, with 5 atomic layers. The lowest 2 are held at the bulk's places. For this impact it was repeated sideways, to 2.17 times the area. The cell is W₁₃₀, over 184 Å², and 8.9 Å thick. Here only 26 atoms count as its back, and the rest are free.", "known_errors": "This is one trajectory, and no yield or mean. The first collision changes smoothly with the aim and the energy, but what leaves and what damage stays can change wholly with a shift of a few tenths of an Å, as a real surface's vibrations would bring. The surface is undamaged, where one under a plasma is soon disordered. The electrons stay in their ground state, so an ion's neutralisation energy and any heating of the electrons are left out. The usual cells' sizes and frictions were tested with the learned potential NEP89 and a ZBL repulsion, on 780 impacts of Ar at 25 to 75 eV on 13 surfaces, against cells of about 800 to 1,500 atoms, which for the amorphous ones were wider but no deeper. The projectile's fate was the same in 97%, and the energy that it kept differed by a mean 0.4% of the impact's. Where either cell lost an atom off its top, both lost as many in about 70%. The counts of broken bonds differed by 28% of their mean. In r²SCAN this method passed our check against measured scattering and trapping of noble gases on Pt and W, which doesn't test damage or sputtering. For Xe of 4 to 14 eV on Pt(111), the 89 of 96 trajectories that left at the measured angles lost a mean 47% of their energy, against 53% measured at 800 K (Rettner, Barker and Bethune, Phys. Rev. Lett. 67, 2183 (1991), read off a later replot). Their mean error was 11% of the loss, and 34% of its larger changes, of which 94% had the right sign. That met the mark that we had set beforehand. Of He atoms of 8, 15 and 25 eV on W(100), in a narrower cell of 64 atoms with the c(2×2) reconstruction, 0 of 32, 4 of 32, 9 of 32 weren't reflected, which a thin slab and a short run overstate, against 1%, 6%, 20% measured (van Gorkum and Kornelsen, Radiat. Eff. 52, 25 (1980)). That met the mark that we had set beforehand.", "doubts": ["Some of these results are doubtful; see the notes after them."], "depths": "Depths count down from the host's top, which is the highest atom of its own elements in the slab at rest, outside any loose molecule, and are negative above that. Bonds are judged by distance.", "first_atoms_near_the_line_of_flight_in_r²SCAN": [{"atom": "W", "depth_Å": 0.0, "off_the_line_by_Å": 1.79, "bonded_to": "10 W", "its_shortest_bond_Å": 2.67, "Bader_charge_e": -0.06}, {"atom": "W", "depth_Å": 0.0, "off_the_line_by_Å": 1.24, "bonded_to": "10 W", "its_shortest_bond_Å": 2.67, "Bader_charge_e": -0.06}, {"atom": "W", "depth_Å": 0.0, "off_the_line_by_Å": 1.27, "bonded_to": "10 W", "its_shortest_bond_Å": 2.67, "Bader_charge_e": -0.06}, {"atom": "W", "depth_Å": 0.0, "off_the_line_by_Å": 1.23, "bonded_to": "10 W", "its_shortest_bond_Å": 2.67, "Bader_charge_e": -0.06}], "outcome_in_r²SCAN": "The Ar is reflected, and keeps 49.14 eV (98.3% of its energy). Nothing else leaves within 225 fs. No bond is left broken or new.", "the_trajectory_in_r²SCAN": {"fs": 225, "steps": 208, "the_projectile's_greatest_depth_Å": -1.9, "its_closest_approaches_Å": {"W": 2.04}, "what_came_clear": [{"what": "Ar", "through": "the top", "clear_after_fs": 164, "kinetic_energy_far_away_eV": 49.14, "degrees_from_the_normal": 77, "turned_by_degrees": 28, "cost_of_the_rest_of_its_way_when_taken_out_eV": 0.02}], "greatest_kinetic_energy_of_one_of_the_slab's_atoms_eV": {"W": {"in_the_trajectory": 0.24, "from_a_head-on_collision_of_two_free_atoms": 29.33}}, "where_the_energy_is_at_the_end_eV": {"the_motion_of_all_that_left": 49.14, "the_motion_of_all_that_stayed": 0.27, "potential_energy": 0.18, "taken_up_by_friction": 0.1, "lost_by_the_total's_error": 0.3}, "some_steps": {"columns": ["fs", "the projectile's depth, Å", "its kinetic energy, eV", "its nearest atom, Å", "the slab's kinetic energy, eV", "the potential energy, eV"], "rows": [[0.8, -4.28, 50.02, "W 4.35", 0.0, -0.02], [5.0, -4.12, 49.98, "W 4.25", 0.0, -0.03], [9.2, -3.95, 49.96, "W 4.25", 0.0, -0.02], [13.4, -3.78, 49.95, "W 3.96", 0.0, -0.02], [17.6, -3.61, 49.92, "W 3.66", 0.0, -0.02], [21.8, -3.44, 49.91, "W 3.46", 0.0, -0.01], [25.9, -3.27, 49.85, "W 3.38", 0.0, 0.04], [30.1, -3.11, 49.74, "W 3.42", 0.0, 0.13], [64.0, -1.96, 46.72, "W 2.04", 0.1, 3.08], [94.0, -2.15, 48.07, "W 2.40", 0.35, 1.48], [127.9, -3.17, 49.25, "W 3.53", 0.17, 0.47], [161.6, -4.32, 49.17, "W 4.59", 0.16, 0.33], [207.4, null, null, null, 0.26, 0.22]]}}, "the_hardest_collision": {"about": "The step with the greatest force on the projectile, before anything had left. Its potential energy counts from the slab at rest and the projectile far away, and is a single point in each method on r²SCAN's structures. ", "fs": 64.0, "depth_Å": -1.96, "nearest_atom": "W", "distance_Å": 2.04, "r²SCAN_force_eV_per_Å": 11.2, "the_projectile's_kinetic_energy_eV": 46.72, "potential_energy_eV": {"r²SCAN": 3.08, "r²SCAN+rVV10": 2.88, "PBEsol": 2.7, "RPBE": 3.63}, "the_methods'_spread": "0.93 eV, which is 2% of the impact's energy"}, "starting_structure": {"about": "36 atoms at and beneath the first contact, relaxed in r²SCAN. All places are in Cartesian Å, with x and y from the aim, and z from the host's top. The line of flight crosses x = y = 0 at z = 2.00.", "cell": [[8.579, -10.784, 0.0], [13.821, 4.044, 0.0], [0.0, 0.0, 22.9]], "atoms": ["W 2.27 0.71 0.00", "W 5.13 2.05 0.00", "W 4.66 -0.64 0.00", "W 2.75 3.40 0.00", "W 1.80 -1.99 0.00", "W -0.11 2.05 0.00", "W 7.51 0.71 0.00", "W 5.61 4.75 0.00", "W -0.59 -0.64 0.00", "W 4.18 -3.34 0.00", "W 0.37 4.75 0.00", "W 7.04 -1.99 0.00", "W 3.23 6.10 0.00", "W 7.99 3.40 0.00", "W 3.70 1.38 -2.15", "W 3.23 -1.32 -2.15", "W 1.32 2.73 -2.15", "W 0.84 0.03 -2.15", "W 6.08 0.03 -2.15", "W 4.18 4.07 -2.15", "W 6.56 2.73 -2.15", "W 5.61 -2.67 -2.15", "W 1.80 5.42 -2.15", "W 0.37 -2.67 -2.15", "W -1.54 1.38 -2.15", "W 2.75 -4.01 -2.15", "W -1.06 4.07 -2.15", "W 8.94 1.38 -2.15", "W 8.47 -1.32 -2.15", "W 2.27 0.70 -4.40", "W 5.13 2.05 -4.40", "W 4.66 -0.64 -4.40", "W 2.75 3.40 -4.40", "W 1.80 -1.99 -4.40", "W -0.11 2.05 -4.40", "W 7.51 0.70 -4.40"]}, "notes_on_the_results": {"doubts": ["The total energy's final error, of 0.30 eV (under 1% of the impact's energy), is over a tenth of the little that the projectile lost."]}, "run_times": ["r²SCAN relaxation in VASP, 2 runs (130 atoms): 6,508 to 8,967 s each on 32 vCPUs (AMD EPYC).", "single points of a free atom or molecule in VASP, in several spin states (r²SCAN) (1 atoms): 32 s on 16 vCPUs (AMD EPYC).", "a leg of a r²SCAN trajectory in VASP, 3 runs (131 atoms): 6,294 to 12,314 s each on 32 vCPUs (AMD EPYC, Intel Xeon).", "single points in VASP (r²SCAN, r²SCAN+rVV10, PBEsol, RPBE), 2 runs (130 to 131 atoms): 1,324 to 1,585 s each on 32 vCPUs (AMD EPYC, Intel Xeon).", "single points of a free atom or molecule in VASP, in several spin states (r²SCAN, r²SCAN+rVV10, PBEsol, RPBE) (1 atoms): 54 s on 16 vCPUs (AMD EPYC).", "r²SCAN single point in VASP, with Bader's charges by critic2 (130 atoms): 938 s on 32 vCPUs (AMD EPYC)."]}